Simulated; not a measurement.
{"formula": "YSc3Ir7Ge6", "space_group": "Im-3m", "property": "random alloy", "of": {"alloy": "(Y1-xScx)4Ir7Ge6", "x": 0.75}, "method": {"name": "r²SCAN on a special quasirandom cell of 68 atoms, at 0 K and without the entropy of mixing", "program": "The DFT code, and icet 4.0 for the arrangement", "known_error": "We have no test on such alloys, and in our tests on eight alloys of two metals, the mixing energy missed the measured or fitted one by 17 meV per atom on average, and by 48 in Cu–Au."}, "notes": ["Neither end member was found to have moments, and the cell was calculated without spin.", "The cell holds only 4 Y atoms, so it is a rough stand-in for a random alloy.", "The distances are means over each shared site's 12 nearest atoms.", "The formation energy is relative to hcp Sc (ferromagnetic in r²SCAN, unlike the real metal; the moments lower that metal by about 40 meV per Sc atom), hcp Y (ferromagnetic in r²SCAN, unlike the real metal; the moments lower that metal by about 40 meV per Y atom), fcc Ir and diamond Ge."], "structure": {"cell": {"a": 8.2}, "sites": [[{"Y": 0.25, "Sc": 0.75}, "8c", 0.25, 0.25, 0.25], ["Ir", "2a", 0, 0, 0], ["Ir", "12d", 0.25, 0, 0.5], ["Ge", "12e", 0.3145, 0, 0]], "relaxed_in": "r²SCAN", "starting_structure": "one between the relaxed Y4Ir7Ge6 and Sc4Ir7Ge6, both begun in the structure of Y4Ir7Ge6, which is a calculated one from the Open Quantum Materials Database"}, "values": {"mixing_energy_meV_per_atom": 4.3, "interaction_parameter_eV_per_shared_site": 0.096, "formation_energy_eV_per_atom": -0.927, "density_g_per_cm3": 12.08, "volume_Å3_per_atom": 16.22, "volume_above_vegards_law_percent": 0.0, "mean_nearest_neighbour_distances_Å": {"Y–Ir": 2.94, "Y–Ge": 2.97, "Sc–Ir": 2.89, "Sc–Ge": 2.94}}, "ground_state": {"method": "r²SCAN", "program": "dft", "energy_above_hull_meV_per_atom": 4}, "notes_on_the_results": {"notes": ["The mixing energy takes the end members on the cell's own k-points, and would be 4.6 meV per atom with them on their usual meshes. In our tests on small cells of metals, the k-points left errors of up to 4 meV per atom in the mixing energy.", "The structure is the supercell's average, in Y4Ir7Ge6's symmetry, and the atoms lie up to 0.08 Å from its sites. A learned potential took the relaxation's first steps, and DFT finished it."]}, "run_times": {"this_property": ["r²SCAN single point, 5 runs (17 atoms): from 6 s (5×5×5 k-mesh, light settings) to 11 s (5×5×5 k-mesh, spin-polarised, light settings) on 4 vCPUs (AMD EPYC), summing to 45 s.", "r²SCAN relaxation (17 atoms, 5×5×5 k-mesh, 5 steps): 9 s on 16 vCPUs (AMD EPYC).", "r²SCAN single point with band energies (17 atoms, 6×6×6 k-mesh, bands at 47 k-points): 9 s on 16 vCPUs (AMD EPYC).", "r²SCAN single point with density of states (17 atoms, 4×4×4 k-mesh, 8×8×8 k-mesh for the density of states): 18 s on 4 vCPUs (AMD EPYC).", "r²SCAN+SOC single point with density of states (17 atoms, 4×4×4 k-mesh, 8×8×8 k-mesh for the density of states): 19 s on 16 vCPUs (AMD EPYC).", "The learned potential PET-MAD, first guess at the structure, which DFT may not use (17 atoms): 10 s on 4 vCPUs (AMD EPYC).", "r²SCAN single point, 11 runs (17 atoms): from 9 s (5×5×5 k-mesh, light settings) to 34 s (5×5×5 k-mesh, spin-polarised, light settings) on 4 vCPUs (AMD EPYC), summing to 3.0 min.", "r²SCAN single point, 4 runs: from 15 s (34 atoms, 54 k-points, spin-polarised, light settings) to 4.4 min (68 atoms, 108 k-points) on 16 vCPUs, summing to 5.3 min.", "r²SCAN relaxation, 2 runs (4 steps): 9 s (17 atoms, 6×6×6 k-mesh) and 4.3 min (68 atoms, 60 k-points) on 16 vCPUs (AMD EPYC).", "r²SCAN single point with band energies (17 atoms, 6×6×6 k-mesh, bands at 50 k-points): 11 s on 16 vCPUs (AMD EPYC).", "The learned potential PET-MAD, relaxations of the shaken end members, with the choice of their supercell (68 atoms): 66 s on 4 vCPUs (AMD EPYC).", "icet and the learned potential PET-MAD, search for a special quasirandom structure, and its relaxation to start DFT from (68 atoms): 52 s on 4 vCPUs (AMD EPYC).", "Together these used 3.2 vCPU-hours.", "Of these, the runs added for a random alloy's supercell (methods run: r²SCAN, a learned potential) used 3.1 vCPU-hours.", "A calculation may also rest on runs that weren't added for it.", "Its runs, timed or not, include those on its pure end members."]}}